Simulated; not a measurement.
{"formula": "SrCo2Sn8", "space_group": "Cccm", "property": "orbital make-up of the electronic states", "method": {"name": "r²SCAN, with Löwdin's projections of the states", "program": "our DFT code", "known_error": "In our tests on 61 crystals, our DFT code and VASP agreed within 0.05 eV on a centre and 1 point on a share nine times in ten, but another choice of orbitals often changes a share by 10 to 60% of itself, and typically moves a centre by 0.1 eV, or by 0.3 for an early metal's d and 0.7 for a metal's p."}, "notes": ["Our DFT code projects the states on free atoms' orbitals, made orthogonal by Löwdin's method, and our own script averages over energy, so counts and shares are approximate.", "A shell's centre is the mean energy of the middle 80% of its filled states, over all its element's atoms, and its marks are the means around their 10% and 90% points. Its count includes its share of the bonds, so a formally empty shell has one too.", "Energies are from the Fermi level, and states are counted down to −12 eV, or −17 for Sn 5s and Sn 5p. A shell may have gaps between its marks, so its centre is a mean and needn't be a level. Weight in a distant band can pull a mark far out, and the centre too.", "Densities of states are of both spins, and are converged to about 5%, except beside narrow peaks and in dips. Those at the Fermi level are averaged over about 0.1 eV, so beside a steep edge they take in its tail.", "The rest of the states lies in shells that aren't named, such as most elements' outer s, or in no orbital, as between the atoms. Most metals' empty p shells aren't projected on, so their neighbours' counts and shares take in part of that weight.", "The empty d shell of Sr is projected on for the shares, and not for the counts.", "The d shell of Sr is wide enough to take in part of the neighbours' states, so its weight at the Fermi level can be too high.", "These states are calculated without spin–orbit coupling, which would split Sn 5p.", "The remaining notes are on the crystal's structure and ground state.", "r²SCAN puts the magnetic metals Cr, Fe and Co too low in energy beside many of their compounds, so one that has been made can seem unstable, most of all where that element is among its competing phases. r²SCAN puts grey tin, the reference for Sn, about 0.1 eV per atom too far below white tin, the metal (against the real difference in Mehl et al., arXiv:2010.07168). So a metal's formation energy can be about 0.1 eV too high for each Sn atom, as our fit to measured intermetallics also finds, with a wide scatter. That changes its energy above the hull only where elemental Sn is a competing phase."], "structure": {"cell": {"a": 10.148, "b": 15.12, "c": 13.883}, "sites": [["Sr", "8l", 0.0514, 0.1639, 0], ["Co", "16m", 0.0768, 0.3549, 0.3293], ["Sn", "4a", 0, 0, 0.25], ["Sn", "4b", 0, 0.5, 0.25], ["Sn", "8h", 0, 0.208, 0.25], ["Sn", "8k", 0.25, 0.25, 0.3942], ["Sn", "8l", 0.0126, 0.5958, 0], ["Sn", "16m", 0.1893, 0.3495, 0.1617], ["Sn", "16m", 0.2302, 0.0429, 0.3874]], "relaxed_in": "r²SCAN", "starting_structure": "a calculated one from the Materials Cloud three-dimensional crystals database, as copied in the data set Massive Atomic Diversity"}, "values": {"filled_shells": {"Co 3d": {"electrons_per_atom": 8.1, "centre_eV": -1.66, "lower_mark_eV": -3.2, "upper_mark_eV": -0.7}, "Sn 5s": {"electrons_per_atom": 1.5, "centre_eV": -7.16, "lower_mark_eV": -10.1, "upper_mark_eV": -2.6}, "Sn 5p": {"electrons_per_atom": 2.6, "centre_eV": -3.22, "lower_mark_eV": -8.1, "upper_mark_eV": -0.8}}, "states_at_the_fermi_level_per_eV_per_atom": 0.45, "mean_states_per_eV_per_atom_in_ranges_from_the_fermi_level": {"−1.5 to 0 eV": 0.79, "−0.3 to 0 eV": 0.47, "0 to 0.3 eV": 0.4, "0 to 1.5 eV": 0.44}, "shares_at_the_fermi_level_percent": {"Sn 5p": 49, "Co 3d": 30, "Sn 5s": 11, "Sr 4d": 6, "the rest": 4}, "states_at_the_fermi_level_per_eV_per_atom_of_its_element": {"Sr 4d": 0.32, "Co 3d": 0.75, "Sn 5s": 0.069, "Sn 5p": 0.3}}, "ground_state": {"method": "r²SCAN", "program": "our DFT code", "energy_above_hull_meV_per_atom": 51, "magnetic_order": "none"}, "notes_on_the_results": {"notes": ["Within 1.5 eV of the Fermi level the density of states, per eV and atom and averaged over about 0.1 eV, is highest (1.28) at −1.15 eV. It stays above half of that from −2.58 to −0.68 eV, which reaches beyond those 1.5 eV. Within 1.5 eV of the Fermi level it is lowest (0.37) at +0.20 eV."]}, "run_times": {"this_property": ["Our DFT code, r²SCAN single point with density of states, 2 runs (44 atoms, 75 k-points, 320-point k-mesh for the density of states): 7.5 to 7.8 min each on 16 vCPUs (AMD EPYC).", "Of these, the runs added for the analysis of the shells (methods run: r²SCAN) used 2.0 vCPU-hours.", "Of these, the runs added for the analysis of the Fermi level (methods run: r²SCAN) used 2.1 vCPU-hours.", "A calculation may also rest on runs that weren't added for it."]}}